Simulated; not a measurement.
{"formula": "MoP2", "space_group": "Cmc2_1", "property": "Raman spectrum", "method": {"name": "harmonic modes at Γ, from force constants by perturbation theory in r²SCAN", "program": "The DFT code, with our own scripts for the modes and their symmetries", "known_error": "In our tests on 8 metals, half of 23 measured Raman lines were met within 2.1%, but three were 13 to 15% off."}, "notes": ["Only a few kinds of bond are examined in naming a mode's motion, so it may also stretch others.", "The lines' areas aren't calculated.", "The k-points can move a metal's low modes far: in our tests a denser mesh raised one by half in one metal, and made a large imaginary one real in another."], "caution": "Some of these results are doubtful; see the notes after them.", "structure": {"cell": {"a": 3.162, "b": 11.197, "c": 5.001}, "sites": [["Mo", "4a", 0, 0.0934, 0], ["P", "4a", 0, 0.2995, 0.1967], ["P", "4a", 0, 0.4311, 0.8808]], "relaxed_in": "r²SCAN", "starting_structure": "a calculated one from the Materials Project"}, "values": {"lines_allowed_by_symmetry": 15, "strongest_line_cm-1": null, "strongest_line_percent_of_area": null, "strongest_line_efficiency_1e-9_per_cm_per_sr": null, "total_efficiency_1e-9_per_cm_per_sr": null, "lines": [{"frequency_cm-1": 217, "symmetry": "A2", "kinetic_energy_and_motion": "Mo 90%"}, {"frequency_cm-1": 220, "symmetry": "B2", "kinetic_energy_and_motion": "Mo 65%, P 35%"}, {"frequency_cm-1": 232, "symmetry": "A1", "kinetic_energy_and_motion": "Mo 85%, P 15%"}, {"frequency_cm-1": 248, "symmetry": "A2", "kinetic_energy_and_motion": "P 90%"}, {"frequency_cm-1": 252, "symmetry": "B1", "kinetic_energy_and_motion": "P 95%; turns P₂ groups"}, {"frequency_cm-1": 268, "symmetry": "A2", "kinetic_energy_and_motion": "P 100%; stretches Mo–P"}, {"frequency_cm-1": 301, "symmetry": "A1", "kinetic_energy_and_motion": "P 71%, Mo 29%; shifts P₂ groups"}, {"frequency_cm-1": 312, "symmetry": "B2", "kinetic_energy_and_motion": "P 59%, Mo 41%; shifts P₂ groups"}, {"frequency_cm-1": 330, "symmetry": "B1", "kinetic_energy_and_motion": "P 66%, Mo 34%; stretches Mo–P"}, {"frequency_cm-1": 341, "symmetry": "A1", "kinetic_energy_and_motion": "P 84%, Mo 16%; stretches Mo–P"}, {"frequency_cm-1": 364, "symmetry": "B2", "kinetic_energy_and_motion": "P 68%, Mo 32%; shifts P₂ groups"}, {"frequency_cm-1": 380, "symmetry": "A1", "kinetic_energy_and_motion": "P 90%; turns P₂ groups"}, {"frequency_cm-1": 428, "symmetry": "B2", "kinetic_energy_and_motion": "P 99%; turns P₂ groups"}, {"frequency_cm-1": 508, "symmetry": "A1", "kinetic_energy_and_motion": "P 100%; stretches P–P"}, {"frequency_cm-1": 536, "symmetry": "B2", "kinetic_energy_and_motion": "P 99%; stretches P–P"}], "optical_modes_by_where_symmetry_allows_them": {"Raman": "3A2", "Raman and infrared": "5A1 + 2B1 + 5B2"}}, "ground_state": {"method": "r²SCAN", "program": "dft", "energy_above_hull_meV_per_atom": 0, "magnetic_order": "none"}, "notes_on_the_results": {"notes": ["In r²SCAN the crystal has no gap, so any laser would be in resonance.", "A separate calculation of its harmonic spectrum, by frozen waves, found no imaginary mode at its own wavevectors.", "The remaining notes are on the crystal's structure and ground state.", "Learned potentials relaxed some other structures of this formula and put them higher, and DFT didn't calculate them, so one may still be lower."]}, "run_times": {"this_property": ["r²SCAN DFPT Γ-point phonons with their ground state (6 atoms, 1,080 k-points): 6.3 min on 16 vCPUs (AMD EPYC)."]}}